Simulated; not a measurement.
{"property": "migration barrier of a dopant or an impurity", "host": "SiGe", "host_structure": "ordered zinc-blende", "guest": "Cu", "defect": "interstitial Cu", "charge": 0, "unpaired_electrons": 1, "choice_of_charge": "A rough first look in r²SCAN tried the charges +2, +1 and 0, and set aside +2, for which it had no lowest form that held its carriers. This one was taken as the lowest of the rest over part of the gap. It needn't be the stable one at a given Fermi level.", "definition": "The highest point of the lowest path that was found on which the guest can travel without end in at least one direction, counted from the defect's lowest form (a form is a relaxed local minimum), at a fixed charge and spin. As for diffusion in equilibrium, the path needn't pass through that form, though a guest that starts there has to get out of it first. The guest may take a host atom's site while that atom stays beside it (within 3.3 Å for the lowest form, unless the path has a lower one, and about 4.7 Å on the way, or 0.3 Å more in the larger cell). It leaves out the energy to form the defect, and any trapping at others.", "method": "Plane-wave PAW DFT in our DFT code, on the host's r²SCAN lattice, with the supercell fixed and all atoms free. Forms were relaxed from many starts and joined by climbing-image elastic bands, in r²SCAN at 420 eV, in 64 sites with 2×2×2 k-points. The search then went on from its low forms and hops in 216 sites with one mean-value k-point. In all it took 36 relaxations and 10 bands in r²SCAN. r²SCAN's barrier is from single points on the deciding structures, at 520 eV with 2×2×2 k-points. HSE06's adds to each of those the change from r²SCAN to HSE06 in the 64-site cell, where both relaxed the forms and the bands. HSE06 had no search of its own. The number of unpaired electrons was held, and a path on which it changes could be lower. There is no zero-point, thermal, spin–orbit or added dispersion term.", "known_errors": "Against measured barriers of interstitials, r²SCAN missed 13 in covalent semiconductors, mostly silicon, by 0.11 eV on average (at worst 0.75 too low); 5 of H, Li and He in TiO₂, SnO₂ and In₂O₃ by 0.42 eV on average (at worst 1.15 too low); and 10 loosely measured ones, most in nitrides, by 0.43 eV on average (at worst 1.15 too low). HSE06 did about as well. None was of a halogen or in HfO₂, ZrO₂ or Al₂O₃, and a measured barrier can include trapping or be along a harder direction. The search can miss a lower form or path. A second one, with other random starts and twice the effort, moved 3 of 97 barriers by over 0.1 eV. VASP, on the same structures, came within 0.02 eV of 18 r²SCAN barriers of closed-shell defects in hosts with a gap, on average, and 0.11 at worst.", "doubts": ["Some of these results are doubtful; see the notes after them."], "migration_barrier_eV": {"r2SCAN": 0.35, "HSE06": 0.39}, "r2SCAN_barrier_is_for_travel": "in all three dimensions", "directions": {"about": "These are r²SCAN's as relaxed, and those by extent count from form A. Directions and planes are in the conventional cell, and stand for their equivalents, which together may span more dimensions than one path does. All but the lowest had a lighter search, and so are upper bounds.", "r2SCAN_barriers_by_extent_of_travel_eV": {"in all three dimensions": 0.35}}, "path": {"about": "Structures and energies here are r²SCAN's as relaxed, before the final single points, and energies count from form A. A letter stands for all of a form's copies by symmetry, and a hop may be taken either way. Up to five of the lowest forms are listed, with those on the path. Other atoms than those named may lie well off their sites.", "forms": {"A": {"r2SCAN_energy_eV": 0.0, "is": "Cu between the sites. Nearest to the guest are 4 Si at 2.44 Å and 6 Ge at 2.80 to 2.81 Å."}, "B": {"r2SCAN_energy_eV": 0.31, "is": "Cu between the sites. Nearest to the guest are 4 Ge at 2.47 to 2.54 Å and 6 Si at 2.71 to 2.85 Å."}}, "hops": [{"hop": 1, "between": ["A", "A"], "largest_moves": "Cu by 3.9 Å", "r2SCAN_energies_along_it_eV": [0.0, 0.11, 0.35, 0.32, 0.32, 0.27, 0.09, 0.01], "is_the_highest": true, "its_moments_or_occupations_change_on_the_way": true}], "a_sequence_of_hops_that_repeats": [1], "at_the_highest_saddle": "Nearest to the guest are 3 Ge at 2.39 Å and 3 Si at 2.42 to 2.43 Å."}, "r2SCAN_as_relaxed_by_sites_in_the_supercell_eV": {"64": 0.33, "216": 0.35, "64, for the larger cell's form and saddle": 0.33}, "structures": {"about": "The cells are the host's r²SCAN ones. The atoms are those within 4.5 Å of the guest, in Å from it, as r²SCAN relaxed them. The saddle needn't lie beside the lowest form.", "space_group": "F-43m (216)", "conventional_cell_ang": [[5.545, 0.0, 0.0], [0.0, 5.545, 0.0], [0.0, 0.0, 5.545]], "supercell_ang": [[0.0, 0.0, 16.635], [16.635, 0.0, 0.0], [0.0, 16.635, 0.0]], "lowest_form": ["Cu 0.00 0.00 0.00", "Si 1.40 1.41 1.41", "Si 1.40 -1.41 -1.41", "Si -1.41 1.40 -1.40", "Si -1.41 -1.41 1.41", "Ge 2.80 0.00 0.00", "Ge -0.01 -0.01 -2.80", "Ge -0.01 2.80 0.00", "Ge 0.00 0.00 2.81", "Ge 0.00 -2.81 0.00", "Ge -2.81 0.00 0.00"], "highest_saddle": ["Cu 0.00 0.00 0.00", "Ge 2.01 0.92 -0.92", "Ge -0.92 -2.00 -0.93", "Ge -0.92 0.93 2.00", "Si -2.31 -0.52 0.52", "Si 0.52 -0.52 -2.32", "Si 0.52 2.32 0.52", "Ge 1.88 -1.87 1.87", "Si 0.51 -0.50 3.30", "Si 0.51 -3.30 0.50", "Si 3.32 -0.50 0.50", "Ge -3.66 0.88 -0.88", "Ge -0.88 0.88 -3.67", "Ge -0.88 3.67 -0.88", "Si -2.26 2.26 -2.26"]}, "notes_on_the_results": {"doubts": ["At the lowest form or the saddle a carrier is only weakly bound, and spreads over much of the supercell.", "The lowest form's or the saddle's largest moves, in the smaller cell and then in HSE06, add up to over 0.8 Å, so HSE06's value is less sure."]}, "warnings_in_any_run_including_those_set_aside": {"cutoff_below_recommended": "The cutoff of 420 eV is below the recommended 500 eV.", "lost_moment": "An atom or the cell lost its initial magnetic moment.", "changed_spin": "The magnetic moment of an atom or the cell changed by 0.0 Bohr magnetons between two SCF runs.", "neb_electronic_states": "The barrier may be based on energies from two different electronic states.", "neb_end_point": "The last end point has a residual force of 0.0584 eV/Å, so the barrier from this end point is underestimated.", "gap_may_close": "The band gap may be spurious or overestimated because this calculation uses exact exchange with too few k-points."}, "run_times": ["a first look at one charge, with several r²SCAN relaxations side by side, in our DFT code (65 atoms): 1,013 s on 16 vCPUs (AMD EPYC).", "a stretch of the search, which is many r²SCAN relaxations and elastic bands, in our DFT code, 2 runs (65 atoms): 844 to 6,192 s each on 16 vCPUs (AMD EPYC).", "r²SCAN single point, in our DFT code, 2 runs (65 atoms): 50 to 61 s each on 16 vCPUs (AMD EPYC).", "a stretch of the search, which is many r²SCAN relaxations and elastic bands, in our DFT code (217 atoms): 3,726 s on 32 vCPUs (Intel Xeon).", "r²SCAN single point, at the higher cutoff and on the finer mesh, in our DFT code, 2 runs (217 atoms): 661 to 719 s each on 16 vCPUs (AMD EPYC).", "relaxations in r²SCAN and then in HSE06, in our DFT code (65 atoms): 386 s on 16 vCPUs (AMD EPYC).", "elastic bands in r²SCAN and then in HSE06, with their ends' relaxations, in our DFT code (65 atoms): 3,243 s on 32 vCPUs (Intel Xeon).", "HSE06 single point, in our DFT code (65 atoms): 358 s on 16 vCPUs (AMD EPYC)."]}